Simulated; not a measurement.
{"formula": "SrCaZn", "space_group": "P4/nmm", "property": "Bader charges", "method": {"name": "r²SCAN, with Bader's analysis of the density", "program": "our DFT code", "known_error": "In our tests on over 100 crystals, our DFT code's and VASP's mean charges of an element differed by 0.01 e in the median, and by about 0.3 e at most, in perchlorates, where our DFT code's match a calculation with all the electrons."}, "notes": ["A Bader charge is not an oxidation state: in a salt it's usually smaller, and in an alloy it also counts how the atoms share the space.", "Our own script averages the atoms' charges, and gives any maximum of the density on a bond between two like atoms of a non-metal or metalloid to those atoms.", "Electrons between the atoms, as in an electride, count as an atom's unless the density has a maximum there."], "values": {"mean_charges_e": {"Sr": 0.97, "Ca": 1.14, "Zn": -2.11}, "mean_basin_volumes_Å3": {"Sr": 29.9, "Ca": 20.2, "Zn": 51.0}}, "structure": {"origin_choice": 2, "cell": {"a": 3.841, "c": 13.695}, "sites": [["Sr", "2c", 0.25, 0.25, 0.1288], ["Ca", "2c", 0.25, 0.25, 0.3935], ["Zn", "2c", 0.25, 0.25, 0.7272]], "relaxed_in": "r²SCAN", "starting_structure": "a calculated one from the Open Quantum Materials Database"}, "ground_state": {"method": "r²SCAN", "program": "our DFT code", "energy_above_hull_meV_per_atom": 27, "magnetic_order": "none"}, "run_times": {"this_property": ["Our DFT code, r²SCAN single point with Bader charges (6 atoms, 486 k-points): 16 s on 4 vCPUs (AMD EPYC)."]}}